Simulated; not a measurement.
{"formula": "Pd15Sn4Sb", "space_group": "P4/mmm", "property": "relaxed structure and formation energy", "method": {"name": "r²SCAN", "program": "dft", "known_error": "On alloys and other crystals with few anions or none in our tests, it missed measured formation enthalpies by 0.05 eV per atom and volumes by 1.5% on average. Its competing phases and elements may have used any of our builds. Put on one zero, their energies agreed within 0.13 meV per atom in nine of ten, but about one magnetic run in fifty ended in another state."}, "notes": ["A learned potential took the relaxation's first steps, and DFT finished it. No distortion of lower symmetry was looked for, except any that an order of spins or orbitals brings, so the crystal may be unstable against one.", "The values with spin–orbit coupling rest on a further run, with no atom moved. All the others leave it out.", "The hull is built from a list of measured and predicted phases of these elements, in the same method. Most of those were relaxed by a learned potential and then loosely by DFT, which in a few left the potential's cell as it was.", "In our tests the cohesive energies of 22 transition metals missed by 0.4 eV per atom on average, and a compound carries its elements' errors in proportion.", "The states at the Fermi level are averaged over about 0.1 eV.", "A label such as Pd1 counts that element's sites, in the structure's order.", "The formation energy is relative to fcc Pd (ferromagnetic in r²SCAN, unlike the real metal; the moments lower that metal by about 10 meV per Pd atom), grey Sn and rhombohedral Sb.", "Our list of phases has no other structure of this formula, so none was compared.", "r²SCAN puts grey tin, the reference for Sn, about 0.1 eV per atom too far below white tin, the metal (against the real difference in Mehl et al., arXiv:2010.07168). So a metal's formation energy can be about 0.1 eV too high for each Sn atom, as our fit to measured intermetallics also finds, with a wide scatter. That changes its energy above the hull only where elemental Sn is a competing phase."], "values": {"formation_energy_eV_per_atom": -0.478, "energy_above_hull_meV_per_atom": 7, "cohesive_energy_eV_per_atom": 4.33, "band_gap_eV": 0.0, "states_at_fermi_level_per_eV_per_atom": 0.17, "unenhanced_sommerfeld_coefficient_mJ_per_K2_per_mol_of_atoms": 0.41, "density_g_per_cm3": 11.34, "volume_Å3_per_atom": 16.06, "magnetic_order": "none", "formation_energy_with_spin_orbit_eV_per_atom": -0.472, "band_gap_with_spin_orbit_eV": 0.0, "states_at_fermi_level_with_spin_orbit_per_eV_per_atom": 0.18, "dimensions_of_bonding": 3, "is_polar": false, "nearest_neighbours_Å": {"Pd–Sn": 2.8, "Pd–Pd": 2.82, "Pd–Sb": 2.83}, "neighbours": {"Pd1": "8 Pd at 2.83 Å and 4 Sb at 2.83 Å [cuboctahedron]", "Pd2, Pd3, Pd4 and Pd6": "4 Sn at 2.80 to 2.84 Å and 8 Pd at 2.82 to 2.84 Å [cuboctahedron]", "Pd5": "8 Pd (2 at 2.82 and 6 at 2.83 Å), 2 Sb at 2.83 Å and 2 Sn at 2.86 Å [cuboctahedron]", "Sn1 and Sn2": "12 Pd at 2.80 to 2.86 Å [cuboctahedron]", "Sb": "12 Pd at 2.83 Å [cuboctahedron]"}, "shortest_distances_of_other_pairs_Å": {"Sn–Sn": 3.98}, "lowest_mixture_of_other_formulas": [{"formula": "Pd3Sn", "space_group": "Pm-3m", "share_of_atoms": 0.8, "formation_energy_eV_per_atom": -0.5, "structure_is_from": "the Materials Project"}, {"formula": "Pd20Sb7", "space_group": "R-3", "share_of_atoms": 0.18, "formation_energy_eV_per_atom": -0.439, "structure_is_from": "the Materials Project"}, {"formula": "Pd5Sb", "space_group": "C2/m", "share_of_atoms": 0.02, "formation_energy_eV_per_atom": -0.315, "structure_is_by_analogy": true}], "energy_above_that_mixture_meV_per_atom": 7}, "structure": {"cell": {"a": 4.005, "c": 20.022}, "sites": [["Pd", "1a", 0, 0, 0], ["Pd", "2e", 0, 0.5, 0.5], ["Pd", "2g", 0, 0, 0.1993], ["Pd", "2g", 0, 0, 0.3998], ["Pd", "4i", 0, 0.5, 0.1], ["Pd", "4i", 0, 0.5, 0.3], ["Sn", "2h", 0.5, 0.5, 0.202], ["Sn", "2h", 0.5, 0.5, 0.4006], ["Sb", "1c", 0.5, 0.5, 0]], "relaxed_in": "r²SCAN", "before_relaxation": {"source": "a calculated one from the Alexandria database", "space_group": "P4/mmm", "cell": {"a": 4.043, "c": 20.213}, "sites": [["Pd", "1a", 0, 0, 0], ["Pd", "2e", 0, 0.5, 0.5], ["Pd", "2g", 0, 0, 0.1993], ["Pd", "2g", 0, 0, 0.3998], ["Pd", "4i", 0, 0.5, 0.1], ["Pd", "4i", 0, 0.5, 0.2999], ["Sn", "2h", 0.5, 0.5, 0.2017], ["Sn", "2h", 0.5, 0.5, 0.4005], ["Sb", "1c", 0.5, 0.5, 0]]}}, "notes_on_the_results": {"notes": ["The relaxed crystal is itself among the listed phases, one from Alexandria.", "No lower state came from starting with parallel spins."]}, "run_times": {"relaxation_and_ground_state": ["The learned potential PET-MAD, first guess at the structure, which DFT may not use (20 atoms): 11 s on 4 vCPUs (AMD EPYC).", "r²SCAN single point, 4 runs (20 atoms): from 29 s (98 k-points, light settings) to 49 s (98 k-points, spin-polarised, light settings) on 4 vCPUs (Intel Xeon), summing to 2.5 min.", "r²SCAN single point (20 atoms, 676 k-points): 42 s on 16 vCPUs (Intel Xeon).", "r²SCAN relaxation (20 atoms, 128 k-points, 5 steps): 20 s on 16 vCPUs (Intel Xeon).", "r²SCAN single point with band energies (20 atoms, 144 k-points, bands at 96 k-points): 27 s on 16 vCPUs (Intel Xeon).", "r²SCAN single point with density of states (20 atoms, 50 k-points, 400-point k-mesh for the density of states): 35 s on 16 vCPUs (Intel Xeon).", "r²SCAN+SOC single point with density of states (20 atoms, 50 k-points, 400-point k-mesh for the density of states): 61 s on 16 vCPUs (Intel Xeon).", "Together these used 60 vCPU-minutes."]}}